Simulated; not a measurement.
{"material": "amorphous Nb₀.₈Hf₀.₂O₁.₇₅N₀.₄₄ on GaN", "family": "amorphous insulators on GaN and silicon carbide", "design": {"channel": "GaN", "host": "Nb", "guest": "Hf", "share": 0.2, "nitrogen": 0.2}, "what": "band alignment of amorphous Nb₀.₈Hf₀.₂O₁.₇₅N₀.₄₄ on GaN(0001)", "method": "The line-up is the mean of 10 stacks in r²SCAN, and the insulator's edges are the median of 6 vibrating cells in dielectric-dependent PBE0. All were quenched with the learned potential PET-MAD. The channel's edges are HSE06's, with spin–orbit coupling. The code is our DFT code, but for the channel's lattice and spin–orbit shift and the permittivity, which are VASP's. The interfaces are abrupt, with no interlayer. A stack has a gap if r²SCAN gives it over 0.3 eV at its one k-point. The others are averaged in, and the barriers are unsound if they are the majority. VASP is version 6.6.1, in our patched build r9 for the channel, and our patched build r10 for the permittivity. Stacks and cells of the glass are tested by their structures, with limits of our own, and those that fail are left out of the means. A stack fails if no chain of bonds leads through its insulator, if it holds a molecule of N₂, or if it partly crystallised. A cell of the glass fails for either of the last two reasons, and also counts as partly crystallised if neighbouring cations' bond-order vectors q₆ overlap by over 0.5 on average. One with a bond between two anions is also run in r²SCAN on 2×2×2 k-points, and fails unless it has a gap of at least 0.5 eV there. Any that fail several tests are counted under only one. The method's own check against measurements was made without these tests. In 4 of the 6 cells of the glass that count, the conduction edge passes over a different number of empty levels in the snapshot than at rest, so its shift with the vibrations is partly a change of level. PET-MAD gives forces in two ways, as the gradient of its energy and by a quicker direct prediction, which needn't agree with it. The glass alone was quenched with the gradient. The stacks, and the glasses in the method's own check against measurements, were quenched with the direct forces. On average, the middles of the stacks' films are 86% as dense as the glass. In 1 of the 10 stacks that count, the film has a bond between two anions. The optical permittivity is from r²SCAN in VASP.", "check_against_measurements": {"summary": "Barriers for holes were compared with 18 photoemission values from three groups, mostly of simple oxides on GaN. A change of insulator within one group's values was 0.63 eV off, against 1.03 eV for predicting no change, but among the metal oxides alone it was hardly better than predicting no change. Barriers for electrons failed the same check (1.6 eV off, no better than no change), and oxynitrides, the interface's own dipole and the other properties are unchecked.", "properties": {"barrier for holes": {"bar": "missed, with an error in a change of 0.63 eV, where 0.5 was allowed and predicting no change gives 1.03", "least_change_taken_as_resolved": "0.65 eV"}}, "failed": {"barrier for electrons": "an error in a change of 1.63 eV, against a bar of 0.50 and 1.60 for predicting no change"}}, "known_limit": "Against 12 measured cases on GaN and SiC, ten of this method's conduction edges were within about 0.8 eV, as often high as low. MgO's was about 3 eV too low, and that of an oxide of Al and Ti 1.5 eV too high. So a change in the barrier for electrons between insulators was no better than predicting none.", "caveats": ["By our own rule, a cell is partly crystallised if its cations' strongest Bragg peak is over half a perfect crystal's. Glassy ones have 0.15 to 0.4 of it, and some lie between.", "The hybrid's gaps of these glasses can miss those of real films by about 2 eV either way. Silica's is 9.9 eV against a measured 8.9 (Afanas'ev and Stesmans, 2000), and MgO's barriers on GaN are 2.3 eV for holes and 0.1 for electrons, against a measured 1.2 and 2.8 (Supardan and colleagues, 2019)."], "percent_of_stacks_with_a_gap": 90.0, "channel_gap_ev": 3.154, "values": {"electron_barrier_ev": 0.643, "hole_barrier_ev": -0.001, "insulator_gap_ev": 3.797, "density_g_cm3": 4.977, "optical_permittivity": 4.921}, "standard_errors_of_sampling": {"electron_barrier_ev": 0.108, "hole_barrier_ev": 0.104, "insulator_gap_ev": 0.032, "density_g_cm3": 0.047, "optical_permittivity": 0.06}, "tests_of_the_structures": {"stacks": {"calculated": 10, "passed": 10}, "cells_of_the_glass": {"calculated": 6, "passed": 6}}, "definitions": "The barrier for holes is the channel's valence edge less the insulator's, and that for electrons is the insulator's conduction edge less the channel's. By our own rule, the glass's valence edge passes over one filled level for every 20 anions, which in oxides usually puts it 0.2 to 0.7 eV under the highest, and with nitrogen can put it further. Its conduction edge passes over up to as many empty levels that are spread over fewer than ten atoms.", "run_times": ["r²SCAN and HSE06 on the channel's crystal in our DFT code (4 atoms): 11 s on 16 vCPUs (Intel Xeon).", "melt and quench of the insulator on the channel with PET-MAD, 10 runs (284 atoms): 908 to 1,603 s each on 16 vCPUs (AMD EPYC).", "r²SCAN relaxation of the stack in our DFT code, 10 runs (374 atoms): 528 to 2,348 s each on 16 vCPUs (Intel Xeon).", "melt, quench and vibrations of the glass with PET-MAD, on its energy's gradient, 6 runs (99 atoms): 1,814 to 4,897 s each on 4 vCPUs (AMD EPYC, Intel Xeon).", "r²SCAN relaxation of the glass in our DFT code, 6 runs (99 atoms): 146 to 607 s each on 16 vCPUs (AMD EPYC, Intel Xeon).", "levels of the glass in our DFT code, once with HSE06 and twice with dielectric-dependent PBE0, 6 runs (99 atoms): 268 to 704 s each on 16 vCPUs (AMD EPYC, Intel Xeon)."]}